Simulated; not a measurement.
{"formula": "HfTa3B4", "space_group": "Pmm2", "property": "relaxed structure and formation energy", "method": {"name": "r²SCAN", "program": "dft", "known_error": "On alloys and other crystals with few anions or none in our tests, it missed measured formation enthalpies by 0.05 eV per atom and volumes by 1.5% on average. Its competing phases and elements may have used any of our builds. Put on one zero, their energies agreed within 0.13 meV per atom in nine of ten, but about one magnetic run in fifty ended in another state."}, "notes": ["A learned potential took the relaxation's first steps, and DFT finished it. No distortion of lower symmetry was looked for, except any that an order of spins or orbitals brings, so the crystal may be unstable against one.", "The values with spin–orbit coupling rest on a further run, with no atom moved. All the others leave it out.", "The hull is built from a list of measured and predicted phases of these elements, in the same method. Most of those were relaxed by a learned potential and then loosely by DFT, which in a few left the potential's cell as it was.", "In our tests the cohesive energies of 22 transition metals missed by 0.4 eV per atom on average, and a compound carries its elements' errors in proportion.", "The states at the Fermi level are averaged over about 0.1 eV.", "A label such as Ta1 counts that element's sites, in the structure's order.", "The formation energy is relative to hcp Hf, bcc Ta and α-rhombohedral B.", "Our list of phases has no other structure of this formula, so none was compared."], "values": {"formation_energy_eV_per_atom": -0.863, "energy_above_hull_meV_per_atom": 1, "cohesive_energy_eV_per_atom": 7.74, "band_gap_eV": 0.0, "states_at_fermi_level_per_eV_per_atom": 0.21, "unenhanced_sommerfeld_coefficient_mJ_per_K2_per_mol_of_atoms": 0.49, "density_g_per_cm3": 13.69, "volume_Å3_per_atom": 11.59, "magnetic_order": "none", "formation_energy_with_spin_orbit_eV_per_atom": -0.869, "band_gap_with_spin_orbit_eV": 0.0, "states_at_fermi_level_with_spin_orbit_per_eV_per_atom": 0.2, "dimensions_of_bonding": 3, "is_polar": true, "nearest_neighbours_Å": {"B–B": 1.87, "Ta–B": 2.4, "Hf–B": 2.45}, "neighbours": {"Hf": "7 B (4 at 2.45, 2 at 2.49 and 1 at 2.63 Å), 6 Ta (4 at 2.97 and 2 at 3.05 Å) and 4 Hf (2 at 3.16 and 2 at 3.31 Å)", "Ta1": "7 B (4 at 2.41, 2 at 2.43 and 1 at 2.57 Å) and 10 Ta at 2.93 to 3.31 Å", "Ta2": "7 B (2 at 2.40, 4 at 2.41 and 1 at 2.57 Å), 8 Ta (4 at 2.93, 2 at 3.16 and 2 at 3.31 Å) and 2 Hf at 3.05 Å", "Ta3": "7 B (4 at 2.41, 2 at 2.43 and 1 at 2.76 Å), 4 Hf at 2.97 Å and 6 Ta (2 at 2.98, 2 at 3.16 and 2 at 3.31 Å)", "B1": "2 B at 1.89 Å (114° apart), 6 Ta (4 at 2.41 and 2 at 2.43 Å) and 1 Hf at 2.63 Å", "B2": "2 B at 1.87 Å (116° apart), 5 Ta (4 at 2.41 and 1 at 2.57 Å) and 2 Hf at 2.49 Å", "B3": "2 B at 1.89 Å (114° apart) and 7 Ta (4 at 2.41, 2 at 2.43 and 1 at 2.57 Å)", "B4": "2 B at 1.87 Å (116° apart), 3 Ta (2 at 2.40 and 1 at 2.76 Å) and 4 Hf at 2.45 Å"}, "lowest_mixture_of_other_formulas": [{"formula": "Ta3B2", "space_group": "P4/mbm", "share_of_atoms": 0.625, "formation_energy_eV_per_atom": -0.741, "structure_is_from": "the Materials Project"}, {"formula": "HfB2", "space_group": "P6/mmm", "share_of_atoms": 0.375, "formation_energy_eV_per_atom": -1.07, "structure_is_from": "the Materials Project"}], "energy_above_that_mixture_meV_per_atom": 1}, "structure": {"cell": {"a": 3.165, "b": 3.311, "c": 8.851}, "sites": [["Hf", "1a", 0, 0, 0], ["Ta", "1b", 0, 0.5, 0.4992], ["Ta", "1c", 0.5, 0, 0.7049], ["Ta", "1d", 0.5, 0.5, 0.2141], ["B", "1a", 0, 0, 0.2977], ["B", "1b", 0, 0.5, 0.7894], ["B", "1c", 0.5, 0, 0.4148], ["B", "1d", 0.5, 0.5, 0.9018]], "relaxed_in": "r²SCAN", "before_relaxation": {"source": "a guess, made by putting other elements into another crystal's structure, and relaxing or resizing it with learned potentials", "space_group": "Pmm2", "cell": {"a": 3.165, "b": 3.317, "c": 8.824}, "sites": [["Hf", "1a", 0, 0, 0], ["Ta", "1b", 0, 0.5, 0.4991], ["Ta", "1c", 0.5, 0, 0.7054], ["Ta", "1d", 0.5, 0.5, 0.2144], ["B", "1a", 0, 0, 0.2995], ["B", "1b", 0, 0.5, 0.7889], ["B", "1c", 0.5, 0, 0.4167], ["B", "1d", 0.5, 0.5, 0.9023]]}}, "notes_on_the_results": {"notes": ["The relaxed crystal is itself among the listed phases, one built by analogy with a form of TiTa₃B₄.", "No lower state came from starting with parallel spins."]}, "run_times": {"relaxation_and_ground_state": ["The learned potential PET-MAD, first guess at the structure, which DFT may not use (8 atoms): 10 s on 4 vCPUs (Intel Xeon).", "r²SCAN single point, 5 runs (8 atoms): from 9 s (336 k-points, light settings) to 21 s (880 k-points) on 4 vCPUs (AMD EPYC), summing to 71 s.", "r²SCAN relaxation, 2 runs (8 atoms): 8 s (384 k-points, 5 steps) and 13 s (880 k-points, 4 steps) on 16 vCPUs (AMD EPYC).", "r²SCAN single point with band energies (8 atoms, 486 k-points, bands at 390 k-points): 15 s on 16 vCPUs (AMD EPYC).", "r²SCAN single point with density of states (8 atoms, 200 k-points, 1,600-point k-mesh for the density of states): 27 s on 4 vCPUs (AMD EPYC).", "r²SCAN+SOC single point with density of states (8 atoms, 200 k-points, 1,600-point k-mesh for the density of states): 28 s on 16 vCPUs (AMD EPYC).", "Together these used 24 vCPU-minutes."]}}